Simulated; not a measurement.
{"formula": "CsTaWO6", "space_group": "Imma", "property": "spin–orbit splittings at the band edges", "method": {"name": "r²SCAN with spin–orbit coupling", "program": "dft", "known_error": "In our tests on 11 semiconductors with no atom heavier than tellurium, r²SCAN's split-off energies were typically 5% under the measured ones (in Carrier and Wei, arXiv:cond-mat/0403409), while its gaps are usually too narrow, and its spin splittings have had only one test against measurement (Sakano et al., arXiv:1205.3005)."}, "notes": ["The bands, and so the gap, were made self-consistent with spin–orbit coupling, with no atom moved.", "The crystal has an inversion, which with time reversal keeps every level twofold, so no band's spins are split.", "Coordinates of k are in the reciprocal axes of the conventional cell.", "The remaining notes are on the crystal's structure and ground state.", "In a wide-gap oxide of Ti, V, Nb, Ta, Mo or W, the gap in r²SCAN is typically 0 to 15% below the measured edge of absorption, by our tests.", "With spin–orbit coupling a gap in r²SCAN is usually too narrow, so it needn't be nearer the real one than the gap without."], "structure": {"cell": {"a": 7.31, "b": 7.376, "c": 10.401}, "sites": [["Cs", "4e", 0, 0.25, 0.6276], ["Ta", "4a", 0, 0, 0], ["W", "4c", 0.25, 0.25, 0.25], ["O", "4e", 0, 0.25, 0.3075], ["O", "4e", 0, 0.25, 0.9366], ["O", "16j", 0.1895, 0.0686, 0.1275]], "relaxed_in": "r²SCAN", "starting_structure": "a calculated one from the Materials Project"}, "values": {"r²SCAN_gap_without_the_coupling_eV": 3.25, "r²SCAN_gap_with_the_coupling_eV": 3.13, "valence_top_at": "near k = (0, 0.67, 0)", "conduction_bottom_at": "Γ", "valence_spin_splitting_meV": 0, "valence_spin_splitting_coefficient_α_eV_Å": 0, "conduction_spin_splitting_meV": 0, "conduction_spin_splitting_coefficient_α_eV_Å": 0}, "measured": ["Measured on CsTaWO6 (defect pyrochlore, Fd-3m): optical gap 3.8 eV (powder, undoped)."], "ground_state": {"method": "r²SCAN", "program": "dft", "energy_above_hull_meV_per_atom": 7, "magnetic_order": "none"}, "notes_on_the_results": {"notes": ["Without the coupling, the conduction edge at Γ has three levels within 199 meV. With it, the second pair of levels there lies 182 meV higher than the first, and the third 360 meV higher. The closest fit to one threefold level has a split-off energy of 230 meV, with the reverse of the coupling's sign in p orbitals. That doesn't count as a value, since the fit misses one of the levels by 32 meV.", "Without the coupling, the valence edge isn't a threefold level that lies clear of the other bands, so it gets no split-off energy.", "The remaining notes are on the crystal's structure and ground state.", "The crystal lies 7 meV per atom above another structure of this formula, one from our own calculations in space group Ima2."]}, "run_times": {"this_property": ["r²SCAN+SOC single point with band energies (18 atoms, 45 k-points, with a search for the band edges over many further k-points): 13 s on 16 vCPUs (AMD EPYC)."]}}